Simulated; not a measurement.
{"formula": "KLiTiO3", "space_group": "Cmcm", "property": "relaxed structure and formation energy", "method": {"name": "r²SCAN", "program": "dft", "known_error": "On oxides and halides in our tests, it missed measured formation enthalpies by 0.07 eV per atom and volumes by 1% on average. Its competing phases and elements may have used any of our builds. Put on one zero, their energies agreed within 0.13 meV per atom in nine of ten, but about one magnetic run in fifty ended in another state."}, "notes": ["A learned potential took the relaxation's first steps, and DFT finished it. No distortion of lower symmetry was looked for, except any that an order of spins or orbitals brings, so the crystal may be unstable against one.", "The hull is built from a list of measured and predicted phases of these elements, in the same method. Most of those were relaxed by a learned potential and then loosely by DFT, which in a few left the potential's cell as it was.", "In our tests the cohesive energies of 22 transition metals missed by 0.4 eV per atom on average, and a compound carries its elements' errors in proportion.", "A label such as O1 counts that element's sites, in the structure's order.", "The formation energy is relative to bcc K, bcc Li, ω-Ti (lower in r²SCAN than its usual form) and O₂ molecules.", "Our list of phases has no other structure of this formula, so none was compared.", "In a wide-gap oxide of Ti, V, Nb, Ta, Mo or W, the gap in r²SCAN is typically 0 to 15% below the measured edge of absorption, by our tests."], "structure": {"cell": {"a": 5.492, "b": 10.126, "c": 5.398}, "sites": [["K", "4c", 0, 0.2296, 0.25], ["Li", "4c", 0, 0.9298, 0.25], ["Ti", "4c", 0, 0.5576, 0.25], ["O", "4c", 0, 0.7308, 0.25], ["O", "8e", 0.2675, 0, 0]], "relaxed_in": "r²SCAN", "before_relaxation": {"source": "a calculated one, made by putting other elements into a structure from the Materials Project or the Crystallography Open Database and relaxing it with the learned potential PET-OMat", "space_group": "Cmcm", "cell": {"a": 5.549, "b": 10.279, "c": 5.456}, "sites": [["K", "4c", 0, 0.2288, 0.25], ["Li", "4c", 0, 0.9293, 0.25], ["Ti", "4c", 0, 0.5573, 0.25], ["O", "4c", 0, 0.7299, 0.25], ["O", "8e", 0.2677, 0, 0]]}}, "values": {"formation_energy_eV_per_atom": -2.761, "energy_above_hull_meV_per_atom": 2, "cohesive_energy_eV_per_atom": 5.37, "band_gap_eV": 3.92, "gap_is_direct": false, "least_direct_gap_eV": 4.02, "density_g_per_cm3": 3.14, "volume_Å3_per_atom": 12.51, "magnetic_order": "none", "dimensions_of_bonding": 3, "is_polar": false, "nearest_neighbours_Å": {"Ti–O": 1.75, "Li–O": 2.02, "K–O": 2.73}, "neighbours": {"K": "12 O at 2.73 to 3.31 Å, 3 Li (1 at 3.04 and 2 at 3.15 Å) and 3 Ti (2 at 3.25 and 1 at 3.32 Å) [distorted KO₁₂ cuboctahedron]", "Li": "5 O (1 at 2.02 and 4 at 2.12 Å) [LiO₅ square pyramid]", "Ti": "5 O (1 at 1.75 and 4 at 1.95 Å) [TiO₅ square pyramid]", "O1": "1 Ti at 1.75 Å, 1 Li at 2.02 Å and 4 K (2 at 2.73 and 2 at 2.75 Å)", "O2": "2 Ti at 1.95 Å, 2 Li at 2.12 Å and 4 K (2 at 3.06 and 2 at 3.31 Å)"}, "shortest_distances_of_other_pairs_Å": {"Ti–Ti": 2.94, "Li–Ti": 3.04, "Li–Li": 3.05, "K–K": 3.87}, "lowest_mixture_of_other_formulas": [{"formula": "K2TiO3", "space_group": "Cmcm", "share_of_atoms": 0.5, "formation_energy_eV_per_atom": -2.655, "structure_is_from": "the Materials Project"}, {"formula": "Li2TiO3", "space_group": "C2/c", "share_of_atoms": 0.5, "formation_energy_eV_per_atom": -2.871, "structure_is_from": "the Materials Project"}], "energy_above_that_mixture_meV_per_atom": 2}, "notes_on_the_results": {"notes": ["Through its 5 O, Li shares edges with 2 Li and 2 Ti, and corners with 5 Ti. Through its 5 O, Ti shares edges with 2 Li and 2 Ti, and corners with 5 Li. That count leaves out K.", "No moments survive from a start with parallel spins.", "The band gap is indirect, from a point near k = (0.44, 0, 0) to Γ. The least direct gap lies at the zone-boundary point k = (0, 1, 0). Here k is in the reciprocal axes of the conventional cell."]}, "run_times": {"relaxation_and_ground_state": ["r²SCAN single point, 2 runs (12 atoms): 17 s (72 k-points, spin-polarised) and 24 s (256 k-points) on 4 vCPUs (Intel Xeon).", "r²SCAN relaxation (12 atoms, 72 k-points, 6 steps): 21 s on 4 vCPUs (Intel Xeon).", "r²SCAN single point with band energies, 2 runs (12 atoms, 72 k-points): 7 s (bands at 39 k-points) and 12 s (bands at 85 k-points) on 4 vCPUs (Intel Xeon).", "Together these used 5.4 vCPU-minutes."]}}